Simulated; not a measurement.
{"formula": "K2O2", "space_group": "Cmce", "property": "relaxed structure and ground state", "method": {"name": "r²SCAN+D4", "program": "dft", "in_general": "The crystal is relaxed with density functional theory in a plane-wave PAW code, using r²SCAN+D4, with spin. That is r²SCAN, a meta-GGA functional, with the D4 correction for dispersion forces. DFT starts from a learned potential's guess (PET-MAD or PET-OMat) where that lies near the starting structure, and from the starting structure too where the guess goes far. A few collinear magnetic orders are tried wherever a moment survives, and the relaxation keeps the starting symmetry unless such an order lowers it. All this is at 0 K, for perfectly ordered crystals, without zero-point energy, spin–orbit coupling or a Hubbard U. D4 adds an attraction between pairs of atoms, whose strength goes by their elements, their numbers of neighbours and their estimated charges, and a term for triples. For many elements the pairs' strength can change abruptly with the number of neighbours, which put steps of up to 40 meV per atom in the energies of their measured crystals as we scaled the cells. Such steps turned up with Be, Na, Mg, K, Ca, Cr, Mn, Fe, Co, Ni, Rb, Sr, Tc, Ru, Pd, In, Sn, Cs, Ba, Eu, Re, Os, Tl and Pb, though seldom with some of them. Smaller ones, of up to about 7 meV per atom, also turned up with some of the other elements, most often Mo and W."}, "notes": ["The dispersion term of r²SCAN+D4 can change abruptly with an atom's number of neighbours. As we scaled measured crystals' cells, this put steps of up to 12 meV per atom in the energies of some with K. We didn't check this crystal or its elements' references for such a step. One could make its cell and energy wrong.", "Its formula, as written here, counts as 2 formula units."], "structure": {"cell": {"a": 6.68, "b": 6.941, "c": 6.428}, "sites": [["K", "8e", 0.25, 0.1589, 0.25], ["O", "8f", 0, 0.0876, 0.5689]], "relaxed_in": "r²SCAN+D4", "starting_structure": "a measured one from the Crystallography Open Database", "before_relaxation": {"space_group": "Cmce", "cell": {"a": 6.736, "b": 7.001, "c": 6.479}, "sites": [["K", "8e", 0.25, 0.16, 0.25], ["O", "8f", 0, 0.088, 0.566]]}}, "values": {"volume_Å3_per_atom": 18.63, "density_g_per_cm3": 2.46, "formation_energy_eV_per_atom": -1.204, "band_gap_eV": 2.99, "least_direct_gap_eV": 3.05, "magnetic_order": "none"}, "measured": ["Measured at an unlisted temperature: a = 6.736 Å, b = 7.001 Å and c = 6.479 Å (Wyckoff, Crystal Structures, volume 1, 1963; COD 9008989). The relaxed volume is 2.5% smaller. In the measured cell, the relaxed fractional coordinates put every atom within 0.02 Å of its measured place."], "notes_on_the_results": {"notes": ["Relaxed K₂O₂ (its formula unit is taken as KO): space group Cmce, 8 atoms in the primitive cell, 18.63 Å³ per atom, 2.46 g/cm³", "Neighbours: K has 6 O (2 at 2.66 and 4 at 2.69 Å). O has 1 O at 1.50 Å and 6 K (2 at 2.66 and 4 at 2.69 Å). The shortest K–K distance is 3.34 Å.", "Formation energy: −1.204 eV per atom, from bcc K (space group Im-3m) and O₂ molecules.", "Magnetism: no moments survive from a start with parallel spins.", "Band gap (r²SCAN+D4): 2.99 eV, indirect, from the zone-boundary point k = (0, 1, 0) to a point near k = (0, 0.32, 0). The least direct gap is 3.05 eV, at a point near k = (0, 0.33, 0). Here k is in the reciprocal axes of the conventional cell."]}, "run_times": {"this_calculation": ["r²SCAN+D4 single point, 2 runs (8 atoms): 6 s (72 k-points, spin-polarised) and 8 s (256 k-points) on 4 vCPUs (AMD EPYC).", "r²SCAN+D4 relaxation (8 atoms, 72 k-points, 5 steps): 6 s on 4 vCPUs (AMD EPYC).", "r²SCAN+D4 single point with band energies, 2 runs (8 atoms, 72 k-points): 5 s (bands at 12 k-points) and 10 s (bands at 92 k-points) on 4 vCPUs (AMD EPYC).", "Together these used 2.3 vCPU-minutes."]}}